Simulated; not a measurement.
{"formula": "ZnCrPuO6", "space_group": "P-31c", "property": "electric field gradients and quadrupole couplings", "method": {"name": "r²SCAN+U (U = 1 eV on Cr and 1 eV on Pu)", "program": "dft", "known_error": "In our tests on 74 crystals, none a known magnet or with a U, 83 quadrupole couplings lay typically 10% from the measured ones, but small ones can be far off, and in four salts with nearly degenerate d orbitals Fe's Mössbauer splittings were mostly 1.6 to 3 times too large."}, "notes": ["The gradients are for atoms at rest. Vzz is the tensor's principal value of largest size. A coupling is the size of eQVzz/h, for the isotope's tabulated quadrupole moment Q (Stone, IAEA, INDC(NDS)-0833, 2021).", "Spin–orbit coupling is left out, which can move the gradients at and beside Pu. In our tests it moved some heavy elements' by next to nothing, and Bi's in Bi₂Se₃ by over half.", "The gradients are those of the magnetic state, whose order, uneven filling of the orbitals or slight distortion can give a site a gradient or an asymmetry that the structure's symmetry forbids. Where it makes a site's atoms differ, the largest is given. An NQR line leaves out the hyperfine field of that order, which would split it.", "The remaining notes are on the crystal's structure and ground state.", "In our tests on oxides, the gap in r²SCAN with a U missed measured ones by 0.5 eV on average, and was about as often too wide as too narrow.", "r²SCAN+U can choose the wrong magnetic order, or give one to a crystal that really has none."], "caution": "The crystal's structure or ground state is in some doubt; see the notes after the results.", "structure": {"cell": {"a": 5.153, "c": 8.918}, "sites": [["Zn", "2b", 0, 0, 0], ["Cr", "2c", "1/3", "2/3", 0.25], ["Pu", "2d", "2/3", "1/3", 0.25], ["O", "12i", 0.0084, 0.3487, 0.1321]], "relaxed_in": "r²SCAN+U (U = 1 eV on Cr and 1 eV on Pu)", "starting_structure": "a calculated one from the Alexandria database"}, "values": {"sites": {"Zn": {"Vzz_1e21_V_per_m2": 0.074, "asymmetry": 0.0, "Vzz_axis": "along c", "isotope": "67Zn", "quadrupole_coupling_size_MHz": 0.218, "highest_NQR_line_MHz": 0.065}, "Cr": {"Vzz_1e21_V_per_m2": -0.052, "asymmetry": 0.0, "isotope": "53Cr", "quadrupole_coupling_size_MHz": 0.187, "highest_NQR_line_MHz": 0.094}, "Pu": {"Vzz_1e21_V_per_m2": null}, "O": {"Vzz_1e21_V_per_m2": -5.86, "asymmetry": 0.4, "isotope": "17O", "quadrupole_coupling_size_MHz": 3.63, "highest_NQR_line_MHz": 1.06}}}, "ground_state": {"method": "r²SCAN+U", "program": "dft", "energy_above_hull_meV_per_atom": 251, "magnetic_order": "ferromagnetic"}, "notes_on_the_results": {"notes": ["In 10²¹ V/m², Vzz comes out as +25.3 (asymmetry 0.00) at Pu. That isn't given as a value, since the f shell may be partly filled, and this calculation can't be relied on for which of its orbitals are filled.", "The remaining notes are on the crystal's structure and ground state.", "The ground state's moments on plutonium are the spins alone, without the orbital moments that spin–orbit coupling brings. The real moments on plutonium, and their order, may be quite different, or they may vanish.", "The electrons with a U may settle in several states, and this is the lowest that a search found in this cell."]}, "run_times": {"this_property": ["r²SCAN+U single point with electric field gradients (18 atoms, 384 k-points, spin-polarised): 50 s on 16 vCPUs (Intel Xeon)."]}}